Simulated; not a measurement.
{"formula": "BaWO4", "space_group": "I4_1/a", "property": "formation and cohesive energy", "units": {"formation energy": "eV per atom", "cohesive energy": "eV per atom"}, "notes": ["These energies are for 0 K, without zero-point motion, and without spin–orbit coupling unless their method names it.", "The starting structure is a calculated one from the Materials Project, with 12 atoms in the primitive cell.", "The ground states with a U are in PBE+U (U = 6.2 eV on W).", "A method without structure_from relaxed the crystal itself. Its time sums all of its runs on this crystal, with any search of magnetic orders. A method with structure_from starts from that ground state, whose runs its time leaves out, and so does one with relaxed_again_from, which then relaxes the crystal by its own method. Runs on elements and free atoms, which many crystals share, are mostly left out too. Machines differ, so like runs' times can differ severalfold. K-points are counted before symmetry."], "calculated": {"the local density approximation": [{"method": "LDA", "program": "our DFT code", "notes": ["Its PAW files were made for PBE, and in tests two programs' LDA formation energies typically differed by 0.01 eV per atom, and by 0.02 in oxides."], "values": {"formation energy": -2.927}, "vCPU_hours": 0.034, "longest_run": "Our DFT code, LDA single point (12 atoms, 200 k-points): 10 s on 4 vCPUs (Intel Xeon)"}], "GGAs": [{"method": "BLYP", "program": "our DFT code", "values": {"formation energy": -2.869}, "vCPU_hours": 0.094, "longest_run": "Our DFT code, BLYP relaxation (12 atoms, 4×4×4 k-mesh, 9 steps): 49 s on 4 vCPUs (Intel Xeon)"}, {"method": "PBE", "program": "VASP 6.6.1", "values": {"formation energy": -2.681}}, {"method": "PBE", "program": "our DFT code", "values": {"formation energy": -2.684}, "vCPU_hours": 0.07, "longest_run": "Our DFT code, PBE relaxation (12 atoms, 4×4×4 k-mesh, 5 steps): 17 s on 4 vCPUs (Intel Xeon)"}, {"method": "PBEsol", "program": "our DFT code", "values": {"formation energy": -2.697}, "vCPU_hours": 0.061, "longest_run": "Our DFT code, PBEsol single point (12 atoms, 4×4×4 k-mesh, spin-polarised): 23 s on 4 vCPUs (Intel Xeon)"}, {"method": "PBEsol", "program": "VASP 6.6.1", "values": {"formation energy": -2.698}}, {"method": "revPBE", "program": "our DFT code", "values": {"formation energy": -2.571}, "vCPU_hours": 0.1, "longest_run": "Our DFT code, revPBE relaxation (12 atoms, 4×4×4 k-mesh, 9 steps): 59 s on 4 vCPUs (Intel Xeon)"}, {"method": "RPBE", "program": "our DFT code", "values": {"formation energy": -2.577}, "vCPU_hours": 0.076, "longest_run": "Our DFT code, RPBE relaxation (12 atoms, 4×4×4 k-mesh, 6 steps): 49 s on 4 vCPUs (Intel Xeon)"}], "GGAs with dispersion forces": [{"method": "BEEF-vdW", "program": "VASP 6.6.1", "values": {"formation energy": -2.747}}, {"method": "optB86b-vdW", "program": "VASP 6.6.1", "values": {"formation energy": -2.822}}, {"method": "optB88-vdW", "program": "VASP 6.6.1", "values": {"formation energy": -2.925}}, {"method": "PBE+D3", "program": "our DFT code", "values": {"formation energy": -2.702}, "vCPU_hours": 0.074, "longest_run": "Our DFT code, PBE+D3 single point (12 atoms, 4×4×4 k-mesh, spin-polarised): 26 s on 4 vCPUs (Intel Xeon)"}, {"method": "rev-vdW-DF2", "program": "VASP 6.6.1", "values": {"formation energy": -2.812}}, {"method": "revPBE+D3", "program": "our DFT code", "values": {"formation energy": -2.607}, "vCPU_hours": 0.091, "longest_run": "Our DFT code, revPBE+D3 relaxation (12 atoms, 4×4×4 k-mesh, 6 steps): 46 s on 4 vCPUs (Intel Xeon)"}, {"method": "rVV10", "program": "VASP 6.6.1", "values": {"formation energy": -2.863}}, {"method": "vdW-DF-cx", "program": "VASP 6.6.1", "values": {"formation energy": -2.744}}, {"method": "vdW-DF2", "program": "VASP 6.6.1", "values": {"formation energy": -3.062}}, {"method": "vdW-DF3-opt2", "program": "VASP 6.6.1", "values": {"formation energy": -2.84}}], "meta-GGAs": [{"method": "LAK", "program": "VASP 6.6.1", "values": {"formation energy": -2.976}}, {"method": "MS2", "program": "VASP 6.6.1", "values": {"formation energy": -2.687}}, {"method": "revTPSS", "program": "VASP 6.6.1", "notes": ["In our tests this functional took one or more elements, which it isn't run on, to energies that seem too low by over 0.1 eV per atom. A compound could do the same."], "values": {"formation energy": -2.61}}, {"method": "r²SCAN", "program": "our DFT code", "values": {"formation energy": -2.875, "cohesive energy": 6.44}, "vCPU_hours": 0.18, "longest_run": "Our DFT code, r²SCAN single point (12 atoms, 200 k-points): 16 s on 16 vCPUs (Intel Xeon)"}, {"method": "r²SCAN", "program": "VASP 6.6.1", "values": {"formation energy": -2.877, "cohesive energy": 6.42}}, {"method": "r²SCAN", "program": "ABINIT 10.8.3", "notes": ["With this program's PAW files, the formation energies of some oxides, nitrides and fluorides lay 0.04 to 0.07 eV per atom from another program's in tests."], "values": {"formation energy": -2.84}}, {"method": "r²SCAN+D3", "program": "our DFT code", "values": {"formation energy": -2.886}, "vCPU_hours": 0.13, "longest_run": "Our DFT code, r²SCAN+D3 relaxation (12 atoms, 4×4×4 k-mesh, 5 steps): 49 s on 4 vCPUs (Intel Xeon)"}, {"method": "r²SCAN+D4", "program": "our DFT code", "values": {"formation energy": -2.902}, "vCPU_hours": 0.13, "longest_run": "Our DFT code, r²SCAN+D4 single point (12 atoms, 4×4×4 k-mesh, spin-polarised): 50 s on 4 vCPUs (Intel Xeon)"}, {"method": "r²SCAN+rVV10", "program": "our DFT code", "values": {"formation energy": -2.902, "cohesive energy": 6.57}, "vCPU_hours": 0.21, "longest_run": "Our DFT code, r²SCAN+rVV10 single point (12 atoms, 4×4×4 k-mesh, spin-polarised): 58 s on 4 vCPUs (Intel Xeon)"}, {"method": "SCAN", "program": "VASP 6.6.1", "values": {"formation energy": -2.878}}, {"method": "r²SCAN+rVV10, corrected for spin–orbit coupling", "program": "our DFT code", "structure_from": "r²SCAN+rVV10", "spin_orbit_shift_from": {"formation energy": "r²SCAN+rVV10+SOC in our DFT code"}, "values": {"formation energy": -2.893}, "vCPU_hours": 0.049, "longest_run": "Our DFT code, r²SCAN+rVV10+SOC single point with band energies (12 atoms, 32 k-points, bands at 8 k-points): 11 s on 16 vCPUs (AMD EPYC)"}, {"method": "r²SCAN, corrected for spin–orbit coupling", "program": "our DFT code", "structure_from": "r²SCAN", "spin_orbit_shift_from": {"formation energy": "r²SCAN+SOC in our DFT code"}, "values": {"formation energy": -2.867}, "vCPU_hours": 0.076, "longest_run": "Our DFT code, r²SCAN+SOC single point with band energies (12 atoms, 32 k-points, bands at 8 k-points): 17 s on 16 vCPUs (Intel Xeon)"}], "functionals with a Hubbard U": [{"method": "PBE+U", "program": "our DFT code", "is_fitted_to_such_measurements": true, "notes": ["The reference energies of O₂, F₂, Cl₂ and each metal with a U, and most values of U, were fitted to measured formation enthalpies, which may have included this crystal's."], "values": {"formation energy": -2.784}, "vCPU_hours": 0.18, "longest_run": "Our DFT code, PBE+U relaxation (12 atoms, 4×4×4 k-mesh, 6 steps): 63 s on 4 vCPUs (Intel Xeon)"}], "hybrid functionals": [{"method": "B3LYP", "program": "our DFT code", "values": {"formation energy": -2.914}, "vCPU_hours": 1.1, "longest_run": "Our DFT code, B3LYP relaxation (12 atoms, 16 k-points, 7 steps): 2.8 min on 16 vCPUs (Intel Xeon)"}, {"method": "HSE06", "program": "our DFT code", "values": {"formation energy": -2.688}, "vCPU_hours": 1.3, "longest_run": "Our DFT code, HSE06 relaxation (12 atoms, 16 k-points, 5 steps): 3.4 min on 16 vCPUs (Intel Xeon)"}, {"method": "HSE06", "program": "VASP 6.6.1", "values": {"formation energy": -2.692}}, {"method": "HSE06+D3", "program": "our DFT code", "values": {"formation energy": -2.684}, "vCPU_hours": 1.1, "longest_run": "Our DFT code, HSE06+D3 relaxation (12 atoms, 16 k-points, 5 steps): 3.0 min on 16 vCPUs (Intel Xeon)"}, {"method": "HSEsol", "program": "our DFT code", "values": {"formation energy": -2.72}, "vCPU_hours": 1.1, "longest_run": "Our DFT code, HSEsol relaxation (12 atoms, 16 k-points, 6 steps): 3.0 min on 16 vCPUs (Intel Xeon)"}, {"method": "PBE0", "program": "our DFT code", "values": {"formation energy": -2.704}, "vCPU_hours": 1.0, "longest_run": "Our DFT code, PBE0 relaxation (12 atoms, 16 k-points, 5 steps): 2.5 min on 16 vCPUs (Intel Xeon)"}, {"method": "r²SCAN0", "program": "our DFT code", "values": {"formation energy": -2.829}, "vCPU_hours": 0.71, "longest_run": "Our DFT code, r²SCAN0 single point with band energies (12 atoms, 32 k-points, bands at 3 k-points): 73 s on 16 vCPUs (AMD EPYC)"}, {"method": "r²SCANh", "program": "our DFT code", "values": {"formation energy": -2.856}, "vCPU_hours": 0.91, "longest_run": "Our DFT code, r²SCANh relaxation (12 atoms, 16 k-points, 4 steps): 90 s on 16 vCPUs (Intel Xeon)"}, {"method": "HSE06, corrected for spin–orbit coupling", "program": "our DFT code", "structure_from": "HSE06", "spin_orbit_shift_from": {"formation energy": "r²SCAN+SOC in our DFT code"}, "values": {"formation energy": -2.68}, "vCPU_hours": 0.64, "H100_GPU_hours": 0.00084, "longest_run": "Our DFT code, HSE06+SOC single point (12 atoms, 16 k-points): 2.4 min on 16 vCPUs (Intel Xeon)"}]}, "without_a_value": [{"methods": ["AM05 in VASP"], "why": "It ran, and gave no value of this that we count. Its report says: Elemental O couldn't be calculated in AM05, so there is no formation energy."}, {"methods": ["r²SCAN-L in VASP"], "why": "Our set-up doesn't run it."}, {"methods": ["OFR2 in VASP"], "why": "Our set-up doesn't run it."}]}